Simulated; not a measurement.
{"formula": "BaSrCrO4", "space_group": "P2_1/m", "property": "Bader charges", "method": {"name": "r²SCAN+U (U = 1 eV on Cr), with Bader's analysis of the density", "program": "our DFT code", "known_error": "In our tests on over 100 crystals, our DFT code's and VASP's mean charges of an element differed by 0.01 e in the median, and by about 0.3 e at most, in perchlorates, where our DFT code's match a calculation with all the electrons."}, "notes": ["A Bader charge is not an oxidation state: in a salt it's usually smaller, and in an alloy it also counts how the atoms share the space.", "Our own script averages the atoms' charges, and gives any maximum of the density on a bond between two like atoms of a non-metal or metalloid to those atoms.", "The remaining notes are on the crystal's structure and ground state.", "In our tests on oxides, the gap in r²SCAN with a U missed measured ones by 0.5 eV on average, and was about as often too wide as too narrow.", "r²SCAN+U can choose the wrong magnetic order, or give one to a crystal that really has none."], "caution": "The crystal's structure or ground state is in some doubt; see the notes after the results.", "values": {"mean_charges_e": {"Ba": 1.61, "Sr": 1.6, "Cr": 1.88, "O": -1.27}, "mean_basin_volumes_Å3": {"Ba": 25.2, "Sr": 16.9, "Cr": 8.1, "O": 17.1}}, "structure": {"cell": {"a": 5.899, "b": 5.859, "c": 7.255, "beta": 108.8}, "sites": [["Ba", "2e", 0.2108, 0.25, 0.4308], ["Sr", "2e", 0.3039, 0.25, 0.9613], ["Cr", "2e", 0.7498, 0.25, 0.8123], ["O", "2e", 0.9173, 0.25, 0.0597], ["O", "2e", 0.9351, 0.25, 0.6623], ["O", "4f", 0.4571, 0.5191, 0.2384]], "relaxed_in": "r²SCAN+U (U = 1 eV on Cr)", "starting_structure": "a calculated one from the Alexandria database"}, "ground_state": {"method": "r²SCAN+U", "program": "our DFT code", "energy_above_hull_meV_per_atom": 49, "magnetic_order": "antiferromagnetic", "kind_of_order_is_decided_in_this_method": false}, "notes_on_the_results": {"notes": ["The remaining notes are on the crystal's structure and ground state.", "The magnetic order is undecided, since the lowest states are too close to rank with confidence.", "The gap depends on the order: in r²SCAN+U and on the same k-points, another state, with a net moment of 2.0 μB per formula unit, has a gap that is 0.19 eV narrower."]}, "run_times": {"this_property": ["Our DFT code, r²SCAN+U single point with Bader charges (28 atoms, 80 k-points, spin-polarised): 53 s on 16 vCPUs (AMD EPYC)."]}}